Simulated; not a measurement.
{"subject": "Diffusion of one Cu adatom on Ru(0001) with Ga in a quarter of its top layer", "series": ["Adatoms on Ru(0001) with Ga in a quarter of its top layer, in which the adatom changes", "Cu adatoms on Ru(0001), with a solute in a quarter of its top layer, in which the solute changes"], "substrate": "The cell has Ga₄Ru₆₀ and one adatom, in 10.76 × 10.76 Å at 60°, and is 21.9 Å high. It was cut from the hcp crystal (a = 2.691 Å in PBEsol, and r²SCAN+rVV10's c/a of 1.577), with close-packed rows along x, and its lowest 32 atoms are held. The added element's arrangement is a chosen model, p(2×2), and wasn't compared with others, such as mixed, clustered or misfitted ones. The clean slab was relaxed in each semilocal method, also from one random shake, which found nothing lower by over 0.02 eV. No other reconstruction was tried, whatever the real face does.", "method": {"PBEsol": "Plane-wave PAW in the DFT code, with a cutoff of 420 eV (the middle of a smooth one), 3 × 3 k-points centred on Γ, Gaussian smearing of 0.15 eV extrapolated to zero, and a dipole correction. Sites and saddles were run without spin, unless a test of each found a lower magnetic state. Each site and saddle is converged to 0.03 eV/Å on DFT's own forces, and each saddle's DFT curvature along its path is negative or nearly zero, unless a doubt says otherwise. Forces had an SCF tolerance of 1e-6 eV an atom, which is looser than the default. Each energy had the default, and the program's search for lower electronic states. In a magnetic slab that search keeps the order of the slab's moments.", "r²SCAN+rVV10": "Converged in the same way at its own lattice constant (+0.2%), with a cutoff of 450 eV. Its points began at PBEsol's, and it had no search of its own for other sites or paths.", "RPBE": "Converged in the same way at its own lattice constant (+1.6%), with a cutoff of 420 eV. Its points began at PBEsol's, and it had no search of its own for other sites or paths.", "search": "The learned potential PET-MAD-S v1.6.0, corrected to this case's 12 PBEsol points, proposed the structures. From 9 unlike places it found 2 sites and traced 1 path between sites, and 5 exchanges with one surface atom, of which DFT followed the lowest if it came within about 0.6 eV of the hops. Every energy here is DFT's, but which sites a saddle joins, and the stability of each point in other directions, rest on that corrected potential. An exchange that DFT didn't follow can still end far below the adatom's lowest site.", "left_out": "The energies have no zero-point or thermal part, and no spin–orbit coupling. The cell is neutral, and the surface has no defects but those named."}, "known_errors": ["No measurement on a strained, capped, alloyed or partly covered metal was compared. Against 87 measured barriers on flat faces, mostly of metals, r²SCAN+rVV10's median error is 26% (0.08 eV), more often too high than too low, which misses our mark of 20%. Between cases that share an adatom or a substrate and differ by over 0.1 eV, it has the right order in 169 of 186 pairs, with a mean error of 47% of the mean difference. The measurements have errors too, and those of different laboratories sometimes differ severalfold. On the 67 that all three have, the median errors are 25% in r²SCAN+rVV10, 26% in PBEsol and 19% in RPBE.", "Against 26 measured adsorption energies of metal atoms, nearly all on metals, r²SCAN+rVV10's median error is 26% (0.53 eV; always guessing the measured median gives 15%), and it binds too strongly in 21. That misses our mark of 10%.", "A harder search from other starts, begun on another potential, was made for 24 random cases of this sort. It changed none of 31 barriers by over 0.03 eV, and 2 more had a value in only one of the searches. Rearranged structures are only met by chance, and it met one over 0.1 eV below the usual search's lowest in 1 of those cases. In one its lowest site was 1.6 eV (20%) higher.", "In 15 random cases on flat metals, two more layers with a finer k-mesh and more vacuum changed barriers by a mean of 0.01 eV (2% of their mean size) and at most 0.03 eV, and adsorption energies by a mean of 0.04 eV (1% or less of their mean size) and at most 0.14 eV. In 1 case the larger cell gave no barrier. In one more the two cells' lowest sites were unlike structures, 2.8 eV apart.", "In 11 random cases on flat metals, a wider cell changed barriers by a mean of 0.01 eV (3% of their mean size) and at most 0.07 eV, and adsorption energies by a mean of 0.04 eV (1% of their mean size) and at most 0.11 eV. In one more the two cells' lowest sites were unlike structures, 1.1 eV apart."], "meanings": "An adsorption energy is from the clean slab and the free atom, and is negative where the atom binds. A barrier for hopping is the highest saddle on the lowest route that was found from the adatom's lowest site to a copy of it, less that site's energy. A structure counts as rearranged, and not as a site, if an atom of the slab has left its place, or if the adatom lies over 2 Å below where it would touch the slab from above (by covalent radii).", "doubts": ["Some of these results are doubtful; see the notes after them."], "energies_eV": {"barrier for hopping, in the easiest direction": {"PBEsol": 0.334, "r²SCAN+rVV10": 0.323, "RPBE": 0.304}, "adsorption energy": {"PBEsol": -3.449, "r²SCAN+rVV10": -3.434, "RPBE": -2.644}}, "agreement_between_methods": ["The barrier for hopping spans 0.030 eV among these 3 methods, or 9% of their mean size.", "The adsorption energy spans 0.805 eV among these 3 methods, or 25% of their mean size.", "They agree on the sign of each energy that more than one of them gives."], "rates_per_second": {"about": "At 25, 100, 250 and 400 °C, for crossing one copy of that saddle from the site that its barrier counts from, by transition-state theory with no tunnelling or recrossing. Every method takes PBEsol's prefactors, which treat the adatom alone, on a held slab, as a quantum harmonic oscillator. The prefactors haven't been checked against measurements, and an error of 0.1 eV in a barrier changes a rate 49-fold at 25 °C and 5.6-fold at 400 °C.", "hopping, in the easiest direction": {"prefactor": "1.7e12, 1.7e12, 1.7e12, 1.7e12 (from vibrations of 2.5, 2.5 and 5.7 THz at the site, and 3.6 and 5.8 THz across the saddle)", "PBEsol": "3.9e6, 5.3e7, 1.0e9, 5.4e9", "r²SCAN+rVV10": "5.9e6, 7.4e7, 1.3e9, 6.5e9", "RPBE": "1.2e7, 1.3e8, 2.0e9, 9.1e9", "fastest_over_slowest": "3.2, 2.5, 1.9, 1.7"}}, "routes_in_PBEsol": {"barrier for hopping, in the easiest direction": "Routes of this height span the whole plane. On the corrected potential one of them has 2 moves, of 3.1 and 3.1 Å, and advances by (2.7, -4.7) Å."}, "sites_and_saddles_in_PBEsol": {"lowest site": {"place": "an fcc hollow (above no atom of the second layer)", "nearest_neighbours_A": "3 Ru at 2.52", "height_over_the_clean_slab's_outermost_atom_A": 1.73, "most_displaced_atom_of_the_slab": "Ru, by 0.04 Å", "adatom's_Bader_charge_e": 0.04, "adatom's_Hirshfeld_moment_muB": 0.0, "change_in_the_work_function_eV": -0.33, "atoms_around_the_adatom_A": "Cu 0.00 0.00 0.00; Ru 0.00 -1.58 -1.95; Ru -1.37 0.79 -1.95; Ru 1.37 0.79 -1.95; Ga -2.69 -1.55 -1.73; Ga 2.69 -1.55 -1.73; Ga 0.00 3.11 -1.73"}, "saddle of the hop": {"energy_over_the_lowest_site_eV": 0.334, "place": "a bridge", "nearest_neighbours_A": "1 Ga at 2.37, 1 Ru at 2.38", "height_over_the_clean_slab's_outermost_atom_A": 1.69, "most_displaced_atom_of_the_slab": "Ga, by 0.22 Å", "adatom's_Bader_charge_e": 0.02, "adatom's_Hirshfeld_moment_muB": 0.0, "change_in_the_work_function_eV": -0.31, "adatom's_rough_share_of_the_motion_along_the_path": 0.96, "atoms_around_the_adatom_A": "Cu 0.00 0.00 0.00; Ga -0.74 -1.39 -1.77; Ru 0.73 1.12 -1.97; Ru -1.89 1.07 -1.89; Ru 1.98 -1.18 -1.91; Ru -0.66 3.49 -1.95; Ru -3.39 -1.19 -1.94; Ru 0.70 -0.45 -4.02; Ru 3.47 1.11 -1.92; Ru 0.78 -3.59 -1.91"}, "other site 1": {"energy_over_the_lowest_site_eV": 0.04, "place": "an hcp hollow (above an atom of the second layer)", "nearest_neighbours_A": "3 Ru at 2.50", "height_over_the_clean_slab's_outermost_atom_A": 1.69, "most_displaced_atom_of_the_slab": "Ru, by 0.05 Å", "adatom's_Bader_charge_e": 0.05, "adatom's_Hirshfeld_moment_muB": 0.0, "change_in_the_work_function_eV": -0.32, "atoms_around_the_adatom_A": "Cu 0.00 0.00 0.00; Ru 1.38 -0.80 -1.92; Ru -1.38 -0.80 -1.92; Ru 0.00 1.60 -1.92; Ga 2.68 1.55 -1.69; Ga -2.68 1.55 -1.69; Ga 0.00 -3.10 -1.69; Ru 0.00 0.00 -3.98"}}, "clean_surface": {"work_function_eV": {"PBEsol": 4.93, "r²SCAN+rVV10": 4.92, "RPBE": 4.63}, "top_layer's_d_band_centre_from_the_Fermi_level_eV": {"PBEsol": {"Ru": -1.41}}, "largest_Hirshfeld_moment_of_an_atom_muB": {"PBEsol": 0.0, "r²SCAN+rVV10": 0.68, "RPBE": 0.0}}, "free_atom": {"moment_muB": {"PBEsol": 1.0, "r²SCAN+rVV10": 1.0, "RPBE": 1.0}}, "notes_on_the_results": {"doubts": ["The clean slab is magnetic in r²SCAN+rVV10 (up to 0.68 μB on an atom), but not in PBEsol and RPBE. That magnetism may be an error of the functional, which its values then carry."]}, "run_times": ["r²SCAN+rVV10 relaxation of a bulk metal in the DFT code (2 atoms): 12 s on 8 vCPUs (AMD EPYC).", "r²SCAN+rVV10 relaxation of a clean slab (64 atoms): 1,006 s on 16 vCPUs (AMD EPYC).", "PBEsol relaxation of a bulk metal in the DFT code (2 atoms): 8 s on 8 vCPUs (AMD EPYC).", "PBEsol relaxation of a clean slab, 2 runs (64 atoms): 69 to 220 s each on 16 vCPUs (AMD EPYC).", "search for sites and paths on the learned potential PET-MAD-S v1.6.0 (65 atoms): 232 s on 8 vCPUs (AMD EPYC).", "PBEsol single points that steer the search in the DFT code, 2 runs (65 atoms): 34 to 187 s each on 16 vCPUs (AMD EPYC, Intel Xeon 6975P-C).", "search for sites and paths on the learned potential PET-MAD-S v1.6.0, corrected to the DFT points so far, 2 runs (65 atoms): 172 to 444 s each on 8 vCPUs (AMD EPYC).", "PBEsol points that settle a minimum, and its search for lower states, in the DFT code, 2 runs (65 atoms): 273 to 398 s each on 16 vCPUs (AMD EPYC 9755, Intel Xeon).", "PBEsol points that settle a saddle, and its search for lower states, in the DFT code (65 atoms): 478 s on 16 vCPUs (AMD EPYC).", "PBEsol single point of a clean slab, with the search for lower states, in the DFT code (64 atoms): 327 s on 16 vCPUs (Intel Xeon).", "PBEsol states of a free atom in the DFT code (1 atoms): 11 s on 8 vCPUs (AMD EPYC).", "PBEsol single points for the adatom's vibrations in the DFT code, 2 runs (65 atoms): 152 to 272 s each on 16 vCPUs (AMD EPYC 9755, Intel Xeon).", "r²SCAN+rVV10 single point of a clean slab, with the search for lower states, in the DFT code (64 atoms): 308 s on 16 vCPUs (AMD EPYC).", "r²SCAN+rVV10 states of a free atom in the DFT code (1 atoms): 31 s on 8 vCPUs (AMD EPYC).", "r²SCAN+rVV10 points that settle a minimum, and its search for lower states, in the DFT code, 2 runs (65 atoms): 381 to 414 s each on 16 vCPUs (Intel Xeon).", "r²SCAN+rVV10 points that settle a saddle, and its search for lower states, in the DFT code (65 atoms): 2,154 s on 16 vCPUs (Intel Xeon).", "RPBE relaxation of a bulk metal in the DFT code (2 atoms): 8 s on 8 vCPUs (AMD EPYC).", "RPBE relaxation of a clean slab, 2 runs (64 atoms): 55 to 390 s each on 16 vCPUs (AMD EPYC, Intel Xeon).", "RPBE single point of a clean slab, with the search for lower states, in the DFT code (64 atoms): 200 s on 16 vCPUs (AMD EPYC).", "RPBE states of a free atom in the DFT code (1 atoms): 11 s on 8 vCPUs (AMD EPYC).", "RPBE points that settle a minimum, and its search for lower states, in the DFT code, 2 runs (65 atoms): 311 to 679 s each on 16 vCPUs (Intel Xeon).", "RPBE points that settle a saddle, and its search for lower states, in the DFT code (65 atoms): 588 s on 16 vCPUs (Intel Xeon Platinum 8488C)."]}